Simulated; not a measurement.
{"formula": "RbTl2IrBr8", "space_group": "P2/m", "property": "relaxed structure and formation energy", "method": {"name": "r²SCAN+rVV10", "program": "our DFT code"}, "notes": ["A learned potential took the relaxation's first steps, and DFT finished it. No distortion of lower symmetry was looked for, except any that an order of spins or orbitals brings, so the crystal may be unstable against one.", "The values with spin–orbit coupling rest on a further run, with no atom moved. All the others leave it out. In our tests on six compounds, our DFT code and VASP differed by 0.01 eV per atom on average in the coupling's effect on the formation energy.", "The hull is built from a list of measured and predicted phases of these elements, in the same method. Most of those were relaxed by a learned potential and then loosely by DFT, which in a few left the potential's cell as it was.", "In our tests the cohesive energies of 22 transition metals missed by 0.4 eV per atom on average, and a compound carries its elements' errors in proportion.", "Without spin–orbit coupling, which lowers free atoms of Tl, Pb, Bi and Po, the cohesive energy is too high.", "The states at the Fermi level are averaged over about 0.1 eV.", "A label such as Br1 counts that element's sites, in the structure's order.", "The formation energy is relative to bcc Rb, hcp Tl, fcc Ir and solid Br₂.", "Our list of phases has no other structure of this formula, so none was compared."], "caution": "Some of these results are doubtful; see the notes after them.", "structure": {"cell": {"a": 6.117, "b": 9.378, "c": 7.153, "beta": 112.56}, "sites": [["Rb", "1a", 0, 0, 0], ["Tl", "2k", 0, 0.2482, 0.5], ["Ir", "1b", 0, 0.5, 0], ["Br", "2m", 0.3134, 0, 0.6884], ["Br", "2n", 0.2386, 0.5, 0.7901], ["Br", "4o", 0.2615, 0.3132, 0.222]], "relaxed_in": "r²SCAN+rVV10", "before_relaxation": {"source": "a calculated one from the Alexandria database", "space_group": "P2/m", "cell": {"a": 6.496, "b": 9.456, "c": 7.488, "beta": 110.83}, "sites": [["Rb", "1a", 0, 0, 0], ["Tl", "2k", 0, 0.2497, 0.5], ["Ir", "1b", 0, 0.5, 0], ["Br", "2m", 0.2896, 0, 0.6856], ["Br", "2n", 0.2346, 0.5, 0.8002], ["Br", "4o", 0.2407, 0.3151, 0.2139]]}}, "values": {"formation_energy_eV_per_atom": -0.769, "energy_above_hull_meV_per_atom": 71, "cohesive_energy_eV_per_atom": 2.85, "band_gap_eV": 0.0, "states_at_fermi_level_per_eV_per_atom": 0.48, "unenhanced_sommerfeld_coefficient_mJ_per_K2_per_mol_of_atoms": 1.14, "density_g_per_cm3": 5.81, "volume_Å3_per_atom": 31.57, "magnetic_order": "none", "formation_energy_with_spin_orbit_eV_per_atom": -0.752, "band_gap_with_spin_orbit_eV": 0.0, "states_at_fermi_level_with_spin_orbit_per_eV_per_atom": 0.4, "dimensions_of_bonding": 3, "is_polar": false, "nearest_neighbours_Å": {"Ir–Br": 2.46, "Tl–Br": 2.99, "Rb–Br": 3.43}, "neighbours": {"Rb": "8 Br (4 at 3.43, 2 at 3.45 and 2 at 3.93 Å) [2 more Br at 4.55 Å]", "Tl": "6 Br (2 at 2.99, 2 at 3.05 and 2 at 3.11 Å)", "Ir": "6 Br (2 at 2.46 and 4 at 2.49 Å) [IrBr₆ octahedron]", "Br1": "2 Tl at 2.99 Å (102° apart) and 2 Rb at 3.45 and 3.93 Å", "Br2": "1 Ir at 2.46 Å and 2 Tl at 3.11 Å", "Br3": "1 Ir at 2.49 Å, 1 Tl at 3.05 Å (Ir–Br–Tl 101°) and 1 Rb at 3.43 Å"}, "lowest_mixture_of_other_formulas": [{"formula": "Tl2IrBr6", "space_group": "P4/mnc", "share_of_atoms": 0.562, "formation_energy_eV_per_atom": -0.638, "structure_is_by_analogy": true}, {"formula": "Rb3Tl2Br9", "space_group": "P2_1/c", "share_of_atoms": 0.194, "formation_energy_eV_per_atom": -1.229, "structure_is_by_analogy": true}, {"formula": "Rb2IrBr6", "space_group": "Fm-3m", "share_of_atoms": 0.188, "formation_energy_eV_per_atom": -1.122, "structure_is_from": "Alexandria"}, {"formula": "TlBr3", "space_group": "C2/m", "share_of_atoms": 0.056, "formation_energy_eV_per_atom": -0.577, "structure_is_by_analogy": true}], "energy_above_that_mixture_meV_per_atom": 71}, "notes_on_the_results": {"notes": ["Through its 6 Br, Tl shares edges with 2 Tl and 2 Ir. Through its 6 Br, Ir shares edges with 4 Tl. That count leaves out Rb.", "The crystal's strongest bonds, judged by their lengths, formed layers before its relaxation, and now form a three-dimensional network. A bond that joins them, Rb–Br, has shortened from 4.37 to 3.93 Å.", "No lower state came from starting with parallel or opposed spins.", "In our runs, under 1% of the halogen-rich crystals that began from a measured structure were metals without moments. So the real crystal may distort, split its valences or take moments, and have a gap, though HSE06 seldom opened one in such a metal's own structure."], "on_the_method": {"known_error": "On compounds with a large volume per atom in our tests, it missed measured formation enthalpies by 0.06 eV per atom and volumes by 1.7% on average. Its competing phases and elements may have used any of our builds. Put on one zero, their energies agreed within 0.13 meV per atom in nine of ten, but about one magnetic run in fifty ended in another state."}}, "run_times": {"relaxation_and_ground_state": ["The learned potential PET-MAD, first guess at the structure, which DFT may not use (12 atoms): 15 s on 4 vCPUs (AMD EPYC).", "Our DFT code, r²SCAN+rVV10 single point, 4 runs (12 atoms): from 16 s to 21 s (both of those: 48 k-points, light settings) on 4 vCPUs (Intel Xeon), summing to 75 s.", "Our DFT code, r²SCAN+rVV10 single point, 8 runs (spin-polarised, light settings): from 4 s (12 atoms, 48 k-points) to 28 s (24 atoms, 24 k-points) on 16 vCPUs, summing to 2.1 min.", "Our DFT code, r²SCAN+rVV10 relaxation, 2 runs (12 atoms): 28 s (252 k-points, 2 steps) and 30 s (100 k-points, 8 steps) on 16 vCPUs (Intel Xeon).", "Our DFT code, r²SCAN+rVV10 single point with band energies (12 atoms, 126 k-points, bands at 197 k-points): 16 s on 16 vCPUs (Intel Xeon).", "Our DFT code, r²SCAN+rVV10 single point with density of states (12 atoms, 48 k-points, 384-point k-mesh for the density of states): 17 s on 16 vCPUs (Intel Xeon).", "Our DFT code, r²SCAN+rVV10+SOC single point with density of states (12 atoms, 48 k-points, 384-point k-mesh for the density of states): 18 s on 16 vCPUs (AMD EPYC).", "Together these used 68 vCPU-minutes."]}}